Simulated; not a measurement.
{"formula": "Mg2Pd8As", "space_group": "Immm", "property": "relaxed structure and formation energy", "method": {"name": "r²SCAN", "program": "dft", "known_error": "On alloys and other crystals with few anions or none in our tests, it missed measured formation enthalpies by 0.05 eV per atom and volumes by 1.5% on average. Its competing phases and elements may have used any of our builds. Put on one zero, their energies agreed within 0.13 meV per atom in nine of ten, but about one magnetic run in fifty ended in another state."}, "notes": ["A learned potential took the relaxation's first steps, and DFT finished it. No distortion of lower symmetry was looked for, except any that an order of spins or orbitals brings, so the crystal may be unstable against one.", "The hull is built from a list of measured and predicted phases of these elements, in the same method. Most of those were relaxed by a learned potential and then loosely by DFT, which in a few left the potential's cell as it was.", "In our tests the cohesive energies of 22 transition metals missed by 0.4 eV per atom on average, and a compound carries its elements' errors in proportion.", "The states at the Fermi level are averaged over about 0.1 eV.", "A label such as Pd1 counts that element's sites, in the structure's order.", "The formation energy is relative to hcp Mg, fcc Pd (ferromagnetic in r²SCAN, unlike the real metal; the moments lower that metal by about 10 meV per Pd atom) and black As (not its usual form).", "Our list of phases has no other structure of this formula, so none was compared."], "structure": {"cell": {"a": 4.473, "b": 5.684, "c": 13.522}, "sites": [["Mg", "4i", 0, 0, 0.189], ["Pd", "4g", 0, 0.2454, 0], ["Pd", "4j", 0.5, 0, 0.3165], ["Pd", "8l", 0, 0.2612, 0.3619], ["As", "2c", 0.5, 0.5, 0]], "relaxed_in": "r²SCAN", "before_relaxation": {"source": "a calculated one from the Alexandria database", "space_group": "Immm", "cell": {"a": 4.511, "b": 5.751, "c": 13.627}, "sites": [["Mg", "4i", 0, 0, 0.1889], ["Pd", "4g", 0, 0.2459, 0], ["Pd", "4j", 0.5, 0, 0.3167], ["Pd", "8l", 0, 0.2614, 0.3618], ["As", "2c", 0.5, 0.5, 0]]}}, "values": {"formation_energy_eV_per_atom": -0.449, "energy_above_hull_meV_per_atom": 57, "cohesive_energy_eV_per_atom": 4.0, "band_gap_eV": 0.0, "states_at_fermi_level_per_eV_per_atom": 0.32, "unenhanced_sommerfeld_coefficient_mJ_per_K2_per_mol_of_atoms": 0.75, "density_g_per_cm3": 9.42, "volume_Å3_per_atom": 15.63, "magnetic_order": "none", "dimensions_of_bonding": 3, "is_polar": false, "nearest_neighbours_Å": {"Pd–As": 2.39, "Mg–Pd": 2.71, "Pd–Pd": 2.71}, "neighbours": {"Mg": "12 Pd at 2.71 to 2.91 Å [anticuboctahedron]", "Pd1": "2 As at 2.66 Å, 8 Pd at 2.79 to 2.91 Å and 2 Mg at 2.91 Å", "Pd2": "8 Pd (4 at 2.75, 2 at 2.77 and 2 at 2.87 Å) and 4 Mg (2 at 2.82 and 2 at 2.84 Å) [anticuboctahedron]", "Pd3": "1 As at 2.39 Å, 3 Mg (2 at 2.71 and 1 at 2.77 Å) and 7 Pd at 2.71 to 2.97 Å", "As": "8 Pd (4 at 2.39 and 4 at 2.66 Å)"}, "shortest_distances_of_other_pairs_Å": {"Mg–Mg": 3.97}, "lowest_mixture_of_other_formulas": [{"formula": "MgPd5As", "space_group": "P4/mmm", "share_of_atoms": 0.636, "formation_energy_eV_per_atom": -0.526, "structure_is_by_analogy": true}, {"formula": "MgPd3", "space_group": "I4/mmm", "share_of_atoms": 0.364, "formation_energy_eV_per_atom": -0.471, "structure_is_from": "the Materials Project"}], "energy_above_that_mixture_meV_per_atom": 57}, "notes_on_the_results": {"notes": ["No lower state came from starting with parallel spins."]}, "run_times": {"relaxation_and_ground_state": ["The learned potential PET-MAD, first guess at the structure, which DFT may not use (11 atoms): 10 s on 4 vCPUs (AMD EPYC).", "r²SCAN single point, 5 runs (11 atoms): from 12 s (48 k-points, spin-polarised) to 34 s (540 k-points) on 4 vCPUs, summing to 1.7 min.", "r²SCAN relaxation (11 atoms, 240 k-points, 5 steps): 15 s on 16 vCPUs (Intel Xeon).", "r²SCAN single point with band energies (11 atoms, 240 k-points, bands at 233 k-points): 23 s on 16 vCPUs (Intel Xeon).", "Together these used 18 vCPU-minutes."]}}